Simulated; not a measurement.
{"formula": "Ca2CrN2", "space_group": "C2/m", "property": "band gap", "method": {"name": "HSE06, without phonons or spin–orbit coupling", "program": "dft", "known_error": "In our tests on 44 magnetic insulators of 3d metals, HSE06 missed the measured gap, mostly an edge of absorption, by 0.7 eV on average, and was usually too wide."}, "notes": ["HSE06's band edges were sought on its k-mesh, at points where the ground state's bands lie at or near their edges, and where its own levels pointed to a narrower gap. So a place that symmetry doesn't fix is usually taken from those bands, and is only rough.", "HSE06 can open a false gap in a magnetic chalcogenide, pnictide or intermetallic compound of V, Cr, Fe, Co or Ni that is really a metal, or make a real gap far too wide: in one of our tests three times the measured one.", "Coordinates of k are in the reciprocal axes of the conventional cell.", "The remaining notes are on the crystal's structure and ground state.", "r²SCAN can give a metal moments that are too large, or that the real one lacks, and can choose the wrong order.", "r²SCAN puts the magnetic metals Cr, Fe and Co too low in energy beside many of their compounds, so this crystal's energy above the hull may be too high."], "caution": "The crystal's structure or ground state is in some doubt; see the notes after the results.", "structure": {"cell": {"a": 10.91, "b": 5.001, "c": 6.526, "beta": 119.14}, "sites": [["Ca", "4i", 0.0317, 0, 0.2732], ["Ca", "4i", 0.3226, 0, 0.8818], ["Cr", "4i", 0.3671, 0, 0.3704], ["N", "4i", 0.1951, 0, 0.1331], ["N", "4i", 0.4894, 0, 0.7057]], "relaxed_in": "r²SCAN", "starting_structure": "a calculated one from the Alexandria database"}, "values": {"band_gap_eV": 0.39, "gap_type": "indirect", "valence_top_at": "zone-boundary point k = (1, 0, −0.5)", "conduction_bottom_at": "near k = (0, 0.5, 0)", "least_direct_gap_eV": 0.82, "least_direct_gap_at": "near k = (0, 0.5, 0)"}, "ground_state": {"method": "r²SCAN", "program": "dft", "energy_above_hull_meV_per_atom": 117, "band_gap_eV": 0.0, "magnetic_order": "antiferromagnetic"}, "notes_on_the_results": {"notes": ["The remaining notes are on the crystal's structure and ground state.", "The ground state's bands, in r²SCAN, touch or overlap only slightly, and that functional can close a real gap."]}, "run_times": {"this_property": ["HSE06 single point with band energies, 3 runs (10 atoms, 108 k-points, spin-polarised): from 63 s (bands at 7 k-points) to 80 s (bands at 14 k-points) on 16 vCPUs (AMD EPYC), summing to 3.6 min.", "PBEsol+U single point, 6 runs (10 atoms, 3×3×3 k-mesh, spin-polarised): 4 to 10 s each on 4 vCPUs (AMD EPYC), summing to 39 s.", "PBEsol+U search for the lowest filling of the orbitals (10 atoms, 3×3×3 k-mesh, spin-polarised, light settings): 20 s on 4 vCPUs (AMD EPYC).", "HSE06 single point (10 atoms, 108 k-points, spin-polarised): 39 s on 16 vCPUs (AMD EPYC).", "Together these used 72 vCPU-minutes."]}}